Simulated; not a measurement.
{"formula": "Y2Rh3Ir2B4", "space_group": "Fmmm", "property": "Mössbauer parameters", "of": {"nucleus": "193Ir"}, "method": {"name": "r²SCAN", "program": "our DFT code", "known_error": "These runs use's own PAW data, which differ from the ground state's."}, "notes": ["Spin–orbit coupling is left out, which can move the gradients at and beside Ir. In our tests it moved some heavy elements' by next to nothing, and Bi's in Bi₂Se₃ by over half.", "Where the asymmetry is near 1, the signs and Vzz's axis say little."], "structure": {"cell": {"a": 5.47, "b": 9.665, "c": 11.304}, "sites": [["Y", "8i", 0, 0, 0.3586], ["Rh", "4a", 0, 0, 0], ["Rh", "8f", 0.25, 0.25, 0.25], ["Ir", "8e", 0.25, 0.25, 0], ["B", "16m", 0, 0.1575, 0.1321]], "relaxed_in": "r²SCAN", "starting_structure": "a calculated one from the Open Quantum Materials Database"}, "values": {"sites": {"Ir": {"isomer_shift_mm_per_s": -0.26, "quadrupole_splitting_mm_per_s": -2.01, "Vzz_1e21_V_per_m2": -11.6, "asymmetry": 0.87, "Vzz_axis": "at 49° to its shortest bond (to B)"}}}, "ground_state": {"method": "r²SCAN", "program": "our DFT code", "energy_above_hull_meV_per_atom": 42, "magnetic_order": "none"}, "repeats": [{"of": "a Mössbauer calculation", "report": ["Mössbauer parameters of ¹⁹³Ir, by VASP in r²SCAN, for the crystal at rest and without moments. Every atom is held where it was in our DFT code's calculation of the quadrupole splitting.", "Ir: quadrupole splitting +3.34 mm/s, from Vzz = +19.5 at 79° to its shortest bond (to B) and η = 0.84.", "Vzz is in 10²¹ V/m², and the splitting is for Q = +751 mb.", "Spin–orbit coupling is left out, which can move the gradients at and beside Ir.", "By ABINIT in r²SCAN, with every atom held where it was in our DFT code's calculation, the isomer shift of ¹⁹³Ir is −0.23 mm/s at Ir. ABINIT freezes the core electrons, so it has a straight-line calibration of its own, which misses 7 measured sites by 0.18 mm/s on average.", "ABINIT's shift is for our DFT code's structure, and comes from a line of its own, fitted to nearly the same measured crystals. The number of sites follows from the structure, which the repeat holds, so it isn't checked.", "In our repeats of about 150 crystals, VASP's gradients of over 10²¹ V/m² at Os to Hg differed in size from those of our DFT code by a median 19%, and were the larger four times in five."]}], "notes_on_the_results": {"notes": ["The parameters are for atoms at rest. Velocities are for the γ ray of 73 keV. The splitting has the sign of eQVzz, for the ground level's tabulated quadrupole moment Q of +751 mb (Stone, IAEA, INDC(NDS)-0833, 2021).", "By Löwdin's projections in our DFT code, Ir's d orbitals hold 7.86 electrons, and dxy + dx²−y² − (dxz + dyz)/2 − dz² is +0.12, with z along the axis of Vzz. These counts move charge from anions to cations, so they compare only between sites with like neighbours, and to about 0.03 electron. A positive imbalance makes Vzz more positive, but uneven p orbitals, which aren't counted, often outweigh it.", "The isomer shift is against Ir metal, from the density at the nucleus by a straight line that is fitted to the measured shifts of 7 sites. So few sites make the known error itself unsure, and five of them are complex ions, which we calculated in salts of our own choice."]}, "run_times": {"this_property": ["Our DFT code, r²SCAN single point with electric field gradients (11 atoms, 1,372 k-points): 44 s on 4 vCPUs (Intel Xeon).", "Our DFT code, r²SCAN single point with electric field gradients on a coarser k-mesh as a check (11 atoms, 9×9×9 k-mesh): 28 s on 4 vCPUs (Intel Xeon).", "Our DFT code, r²SCAN single point (11 atoms, 9×9×9 k-mesh): 6 s on 16 vCPUs (AMD EPYC).", "Together these used 6.4 vCPU-minutes."]}}